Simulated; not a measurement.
{"formula": "Y3IrAg2In3", "space_group": "P-62m", "property": "optical response and colour of a metal", "method": {"name": "r²SCAN", "program": "dft", "known_error": "In our tests on 21 metals, its reflectance near 633 nm missed the measured one by 4 percentage points in the median, but by 19 to 28 in copper, TiN and AuAl₂, and in an earlier test by 38 in VN."}, "notes": ["The spectrum is that of independent particles, without local fields or spin–orbit coupling. The free electrons' damping isn't calculated, but taken as 0.1 eV. The transitions between bands are smeared by 0.1 eV, and their lifetimes, which would smooth peaks and dips, are left out.", "A reflectance is a flat surface's at normal incidence, and the colour is that of its mirror reflection in daylight. They and ε are means over polarisations. The film is free-standing and has that mean ε, and the sunlight is AM1.5G. The sphere is far smaller than the wavelength, and a value for a range is a mean over photon energy. The dip is the lowest clear local minimum from 390 to 750 nm, and its place is only rough.", "r²SCAN puts the filled d bands of Ag too high, so any transitions from them begin too low, in a true metal by some tenths of an eV.", "The lowest plasmon is taken as the first energy at which ε₁ rises through zero with an ε₂ under 2, or under 5 if that zero is sharp. The strongest peak of energy loss can lie far higher. Over 8 eV ε₁ often grazes zero, so the plasmon can be many eV wide, and another zero could have counted. Its energy hasn't been tested against measurement."], "values": {"unscreened_plasma_energy_of_free_electrons_eV": 3.46, "least_unscreened_plasma_energy_over_polarisations_eV": 2.75, "polarisation_of_plasmon_and_onset": "along c", "lowest_plasmon_eV": 12.45, "interband_onset_eV": null, "reflectance_percent": {"450 nm": 46, "550 nm": 57, "633 nm": 49, "650 nm": 48}, "permittivity_at_633_nm": {"ε1": 4.3, "ε2": 18}, "dip_in_reflectance": {"wavelength_nm": 400, "reflectance_percent": 34}, "interband_ε2": {"0.5 eV": 57, "0.75 eV": 48, "1 eV": 26, "1.25 eV": 17, "1.5 eV": 14, "2 eV": 19, "3 eV": 8.2, "5 eV": 6.9}, "colour_CIELAB": {"L*": 78, "a*": -4, "b*": 8, "C*": 9}, "sunlight_absorbed_by_an_opaque_piece_percent": 45, "daylight_through_a_10_nm_film_percent": 26, "width_of_hyperbolic_range_eV": 0.0, "absorption_of_a_small_sphere_in_water_um2_per_um3": {"400 to 700 nm": 19, "700 to 1350 nm": 7.5}, "mean_interband_ε2_from_800_to_2500_nm": 30}, "structure": {"cell": {"a": 7.666, "c": 4.004}, "sites": [["Y", "3f", 0.3915, 0, 0], ["Ir", "1a", 0, 0, 0], ["Ag", "2d", "1/3", "2/3", 0.5], ["In", "3g", 0.7452, 0, 0.5]], "relaxed_in": "r²SCAN", "starting_structure": "a calculated one from the Open Quantum Materials Database"}, "ground_state": {"method": "r²SCAN", "program": "dft", "energy_above_hull_meV_per_atom": 25, "magnetic_order": "none"}, "notes_on_the_results": {"notes": ["The free electrons' plasma energy is 3.46 eV (2.8 across c and 4.6 along c). The plasmon is given for light polarised along c, where the crystal conducts best. That polarisation's ε₁ first rises through zero at 1.54 eV, but with an ε₂ of 12 that is too damped to count as a plasmon. The lowest zero that is sharp, or has little loss, is the plasmon at 12.45 eV.", "Up to 8 eV, the mean ε₂ of the transitions between bands has local peaks of 21 at 2.1 eV and 15 at 3.4 eV. For light polarised along c, the ε₂ of the transitions between bands is already over 1 at 0.3 eV, the lowest energy that is looked at, so no onset is given. A clear window, in which it stays under 1 just above the plasmon, is looked for only where the plasmon lies under 5 eV.", "At 633 nm, depending on the polarisation, it reflects 50% across c and 46% along c, a contrast of 4 points.", "Between 0.5 and 5 eV, a small sphere of it in water absorbs with its most prominent peak at 2.92 eV, where its cross-section for each volume is 31 μm² per μm³ and ε is −1.1 + 8.0i for the polarisation that absorbs most. By 5 eV that cross-section has risen further, to 74. The sphere's plasmon needs ε₁ near −3.5 and a small ε₂.", "From 2.47 eV to 2.97 eV, ε₁ is negative for one polarisation and positive for another, and that is the widest of several such stretches. But to count as hyperbolic it has to be larger in size than ε₂ in both, and no such range is 0.05 eV wide. Within that stretch it comes nearest at 2.94 eV, where ε is 0.92 + 9.1i across c and −0.67 + 8.0i along c."]}, "run_times": {"this_property": ["r²SCAN single point with independent-particle optics (9 atoms, 396 k-points, 144 bands, k·p interpolation between the k-points): 2.1 min on 4 vCPUs (AMD EPYC)."]}}